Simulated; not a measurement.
{"formula": "ScAu3", "space_group": "Pmmn", "property": "phonon spectrum", "method": {"name": "harmonic phonons by finite displacements in r²SCAN", "program": "The DFT code for the forces and phonopy 4.13 for the interpolation, with our own scripts for the force constants and sums", "known_error": "In our tests on crystals that r²SCAN makes metals without moments, the entropy at 298 K was typically 2% from the measured one and at worst 13% too low (13 crystals), the highest optical frequency at Γ, without any longitudinal shift, typically 4% and at worst 14% (14), and the zone's boundary wasn't tested."}, "notes": ["The force constants are from frozen waves at 10 distinct wavevectors, on a superlattice that is at least 11 Å across.", "The electrons are smeared by 0.15 eV, which weakens any anomaly that comes from the Fermi surface.", "The sums over the modes are given whether or not the crystal survives to each temperature, and leave out anharmonicity, thermal expansion and the electrons' part.", "The k-points can move a metal's low modes far: in our tests a denser mesh raised one by half in one metal, and made a large imaginary one real in another.", "An instability that the Fermi surface causes between the calculated wavevectors could be missed, as could a weak one to a uniform strain.", "The Debye temperature is that of a Debye spectrum with the same mean frequency, and can lie far from the usual one, which rests on the sound waves.", "The dispersion's lines are in the reciprocal axes of the conventional cell, and run from Γ up to the wave that doubles the primitive cell. A point with * is interpolated, which is least sure for the lowest branches, and can make a real mode imaginary.", "Wavevectors q are in the reciprocal axes of the conventional cell.", "The values leave out spin–orbit coupling."], "caution": "The crystal's structure or ground state is in some doubt; see the notes after the results.", "structure": {"origin_choice": 2, "cell": {"a": 4.861, "b": 5.894, "c": 5.01}, "sites": [["Sc", "2a", 0.25, 0.25, 0.1549], ["Au", "2b", 0.25, 0.75, 0.1563], ["Au", "4e", 0.25, 0.5022, 0.6618]], "relaxed_in": "r²SCAN", "starting_structure": "a calculated one from the Materials Cloud three-dimensional crystals database, as copied in the data set Massive Atomic Diversity"}, "values": {"has_imaginary_modes": false, "highest_frequency_cm-1": 214, "optical_frequencies_at_gamma_cm-1": [55, 61, 62, 66, 75, 79, 90, 90, 95, 99, 101, 102, 116, 122, 122, 190, 192, 197, 202, 205, 208], "frequencies_at_zone_boundary_cm-1": {"q = (0, 1/2, 0)": [39, 39, 51, 51, 73, 73, 77, 77, 78, 78, 82, 82, 97, 97, 106, 106, 126, 126, 199, 199, 201, 201, 202, 202], "q = (1/2, 0, 0)": [41, 41, 49, 49, 64, 64, 70, 70, 85, 85, 88, 88, 96, 96, 112, 112, 121, 121, 191, 191, 203, 203, 208, 208], "q = (0, 0, 1/2)": [47, 49, 55, 55, 63, 64, 65, 72, 73, 88, 88, 90, 98, 98, 100, 116, 118, 128, 190, 190, 195, 203, 206, 211], "q = (0, 1/2, 1/2)": [55, 55, 59, 59, 62, 62, 64, 64, 76, 76, 90, 90, 110, 110, 112, 112, 117, 117, 195, 195, 201, 201, 214, 214], "q = (1/2, 0, 1/2)": [56, 56, 61, 61, 66, 66, 71, 71, 72, 72, 86, 86, 100, 100, 106, 106, 119, 119, 190, 190, 202, 202, 213, 213], "q = (1/2, 1/2, 0)": [57, 57, 59, 59, 66, 66, 73, 73, 82, 82, 85, 85, 97, 97, 105, 105, 127, 127, 200, 200, 202, 202, 211, 211], "q = (1/2, 1/2, 1/2)": [61, 61, 65, 65, 68, 68, 70, 70, 72, 72, 83, 83, 92, 92, 109, 109, 123, 123, 200, 200, 209, 209, 211, 211]}, "dispersion_cm-1": {"(ζ, 0, 0)": {"ζ = 0": [0, 0, 0, 55, 61, 62, 66, 75, 79, 90, 90, 95, 99, 101, 102, 116, 122, 122, 190, 192, 197, 202, 205, 208], "ζ = 1/8*": [13, 15, 31, 54, 62, 62, 65, 76, 80, 86, 88, 95, 98, 101, 102, 117, 121, 123, 190, 191, 198, 202, 205, 209], "ζ = 1/4*": [24, 28, 52, 55, 61, 62, 65, 75, 82, 83, 83, 92, 95, 102, 106, 117, 119, 126, 190, 191, 202, 202, 205, 210], "ζ = 3/8*": [33, 40, 47, 55, 63, 66, 69, 75, 76, 85, 87, 88, 95, 100, 109, 116, 118, 125, 190, 191, 202, 204, 206, 209], "ζ = 1/2": [41, 41, 49, 49, 64, 64, 70, 70, 85, 85, 88, 88, 96, 96, 112, 112, 121, 121, 191, 191, 203, 203, 208, 208]}, "(0, ζ, 0)": {"ζ = 0": [0, 0, 0, 55, 61, 62, 66, 75, 79, 90, 90, 95, 99, 101, 102, 116, 122, 122, 190, 192, 197, 202, 205, 208], "ζ = 1/8*": [11, 14, 23, 57, 58, 63, 68, 74, 80, 88, 90, 94, 99, 101, 102, 114, 122, 123, 192, 193, 197, 202, 205, 207], "ζ = 1/4*": [21, 28, 43, 53, 62, 64, 71, 73, 82, 84, 92, 92, 95, 104, 104, 107, 124, 124, 196, 196, 197, 201, 203, 205], "ζ = 3/8*": [31, 40, 47, 59, 62, 69, 74, 75, 81, 81, 87, 90, 95, 99, 105, 106, 125, 126, 198, 200, 200, 201, 201, 203], "ζ = 1/2": [39, 39, 51, 51, 73, 73, 77, 77, 78, 78, 82, 82, 97, 97, 106, 106, 126, 126, 199, 199, 201, 201, 202, 202]}, "(0, 0, ζ)": {"ζ = 0": [0, 0, 0, 55, 61, 62, 66, 75, 79, 90, 90, 95, 99, 101, 102, 116, 122, 122, 190, 192, 197, 202, 205, 208], "ζ = 1/8*": [14, 16, 31, 56, 62, 66, 66, 71, 82, 85, 86, 96, 97, 99, 106, 110, 121, 128, 190, 191, 197, 202, 205, 209], "ζ = 1/4*": [28, 30, 57, 58, 63, 65, 66, 71, 78, 79, 85, 90, 98, 99, 102, 111, 121, 130, 190, 191, 196, 203, 204, 211], "ζ = 3/8*": [40, 42, 57, 61, 64, 65, 67, 73, 74, 78, 87, 95, 96, 98, 98, 115, 119, 129, 190, 190, 195, 204, 205, 212], "ζ = 1/2": [47, 49, 55, 55, 63, 64, 65, 72, 73, 88, 88, 90, 98, 98, 100, 116, 118, 128, 190, 190, 195, 203, 206, 211]}}, "density_of_states": {"bin_width_cm-1": 20, "percent_of_modes": [0, 2, 12, 23, 18, 13, 6, 0, 0, 10, 15]}, "mean_frequency_cm-1": 112, "mean_frequency_by_element_cm-1": {"Sc": 193, "Au": 84}, "debye_temperature_of_the_mean_frequency_K": 214, "widest_gap_cm-1": 60, "branch_groups": [{"branches": 18, "range_cm-1": [0, 130], "kinetic_energy_percent": {"Au": 98}}, {"branches": 6, "range_cm-1": [190, 214], "kinetic_energy_percent": {"Sc": 93}}], "zero_point_energy_meV_per_atom": 20.8, "vibrational_free_energy_meV_per_atom": {"50 K": 19, "100 K": 12, "200 K": -16, "298 K": -56, "600 K": -223, "1000 K": -505}, "vibrational_entropy_J_per_K_mol_atoms": {"50 K": 7.8, "100 K": 19.2, "200 K": 34.4, "298 K": 43.9, "600 K": 61.0, "1000 K": 73.7}, "isochoric_heat_capacity_J_per_K_mol_atoms": {"50 K": 12.7, "100 K": 19.8, "200 K": 23.4, "298 K": 24.2, "600 K": 24.8, "1000 K": 24.9}, "isochoric_specific_heat_at_298_K_J_per_g_K": 0.152, "mean_on_site_force_constant_N_per_m": {"Sc": 102, "Au": 93}, "rms_displacement_along_one_axis_at_298_K_Å": {"Sc": 0.085, "Au": 0.089}, "rms_displacement_along_one_axis_at_0_K_Å": {"Sc": 0.046, "Au": 0.034}, "rms_displacement_by_axis_at_298_K_Å": {"Sc": {"a": 0.085, "b": 0.087, "c": 0.083}, "Au": {"a": 0.09, "b": 0.094, "c": 0.084}}}, "ground_state": {"method": "r²SCAN", "program": "dft", "energy_above_hull_meV_per_atom": 10, "magnetic_order": "none"}, "notes_on_the_results": {"notes": ["The zone's boundary is listed only where a wave doubles the cell. The softest mode there has 95% of its kinetic energy on Au, and moves the atoms mostly along a. Au moves furthest.", "The remaining notes are on the crystal's structure and ground state.", "Learned potentials relaxed some other structures of this formula and put them higher, and DFT didn't calculate them, so one may still be lower."]}, "run_times": {"this_property": ["r²SCAN single point (8 atoms, 768 k-points): 38 s on 4 vCPUs (AMD EPYC).", "r²SCAN single point, 47 runs: from 28 s (8 atoms, 768 k-points) to 5.0 min (32 atoms, 192 k-points) on 16 vCPUs (AMD EPYC), summing to 94 min.", "phonopy, phonon spectrum and thermal properties from given force constants (8 atoms): 2 s on 4 vCPUs (AMD EPYC).", "phonopy, phonon density of states from given force constants (8 atoms): 2 s on 4 vCPUs (AMD EPYC).", "phonopy, phonon dispersion from given force constants (8 atoms): 2 s on 4 vCPUs (AMD EPYC).", "Together these used 25 vCPU-hours."]}}